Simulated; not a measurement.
{"formula": "ScTe", "space_group": "P6_3/mmc", "property": "core-level shift in X-ray photoemission", "of": {"line": "Te 3d", "reference": "NiTe₂, in space group 164"}, "method": {"name": "r²SCAN without spin–orbit coupling, with a core electron lifted to the Fermi level on one atom in a supercell of 72 atoms, and the valence electrons relaxed (ΔSCF). Our own script subtracts the reference crystal's result", "program": "VASP 6.6.1", "known_error": "In our tests on 43 lines of metals it missed the measured shifts by 0.3 eV on average, and Pd's and Pt's in intermetallics were about 0.6 too high."}, "notes": ["A positive shift is a higher binding energy than the reference's. The initial-state part is from the level's depth in the ground state, and the screening part is positive where the hole is screened less well than in the reference. Satellites, vibrations and surfaces are left out.", "The level's depth is from the crystal's own cell, and the screening part from two runs of the supercell with the same settings, with the hole and without. There the hole's atom is a species of its own, and the others may have softer PAW files.", "The reference was calculated at its measured structure."], "values": {"binding_energy_from_the_fermi_level_eV": 573.63, "binding_energy_shift_eV": 1.01, "initial_state_part_eV": 0.29, "screening_part_eV": 0.72, "counted_from": "the Fermi level", "reference_counted_from": "the Fermi level"}, "structure": {"cell": {"a": 4.116, "c": 6.902}, "sites": [["Sc", "2a", 0, 0, 0], ["Te", "2c", "1/3", "2/3", 0.25]], "relaxed_in": "r²SCAN+rVV10", "starting_structure": "a calculated one from the Materials Project"}, "ground_state": {"method": "r²SCAN+rVV10", "program": "our DFT code", "energy_above_hull_meV_per_atom": 0, "magnetic_order": "none"}, "notes_on_the_results": {"notes": ["The remaining notes are on the crystal's structure and ground state.", "Another structure of this formula, a measured one (COD 2018282) in space group P6_3/mmc too but with its atoms arranged differently, lies 17 meV per atom above the crystal."]}, "run_times": {"this_property": ["VASP, r²SCAN ground state with its core levels, 2 runs: 73 s (4 atoms, 2,560 k-points) and 87 s (3 atoms, 3,757 k-points) on 16 vCPUs.", "VASP, r²SCAN ΔSCF core-level binding energy from a ground state and a core-hole run, 2 runs: 10 min (54 atoms, 25 k-points) and 39 min (72 atoms, 3×3×3 k-mesh) on 16 vCPUs (Intel Xeon).", "Together these used 14 vCPU-hours.", "Its runs, timed or not, include those on its reference."]}}